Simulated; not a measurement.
{"series": "The residual resistivity of metals with V on sites of the host, about 3 for each 100 of all the crystal's sites", "what_changes": "the host", "about": "These values are gathered from the members' own records, and the series may have further members that aren't given here. A pair of members is compared in the methods that have both. The methods disagree on it if two put it in opposite orders, each by more than any stated margin, and it's otherwise too close to tell if one is within that margin. Signs are counted likewise. A percentage is null where the mean size is within the margin. Agreement between methods doesn't show that they're right.", "quantities": [{"quantity": "the residual resistivity, in µΩ·cm", "methods_and_checks": ["The Kubo–Greenwood formula on plane-wave DFT in VASP, with our own extrapolation from an added scattering rate η to none, in three random supercells of about 200 sites, with their atoms at rest after relaxations by a learned potential and then PBEsol. The cells' scatter leaves a value unsure by several per cent or more, in all the methods alike, so close members' order is unsure. We didn't calculate whether a crystal would hold so much disorder. We compared about 680 of our results with about 3 defects for each 100 sites, in PBEsol, with the dilute limit by another method and program, which they needn't match exactly. In hosts with ample carriers, about 530 defects with no spin gave a median of 0.99 times that limit, with four fifths between 0.78 and 1.22 times, and all between 0.3 and 2.5. Another 70 weak scatterers, whose limit is under 5 µΩ·cm, gave 0.8 to 2.3 times, and 34 that were run with spin 0.2 to 1.9. In semimetals and other hosts with few carriers, 46 gave 0.1 to 3.3 times. That leaves out the cases that we call unresolved and ten whose guests lay in another place, and no larger amount was compared. The functionals share these errors, so their spread is no bound on them. This method narrowly passed its lab check on crystals. r²SCAN (or PBEsol, for three with moments) was off by a factor of 1.32 on average, where our limit for passing is 1.35, against the measured residual resistivities of 21 crystals with 2 to 26% of vacancies or solutes. It gave 0.6 to 1.3 times the measured value, but 3.5 times for one nitride whose perfect crystal is unstable. It put in the right order all ten pairs that differ only in amount, and whose measured values differ by over 20%. None had interstitials or exchanged atoms, and none was of NiAl, TiN, Ru, Mo, Rh or Ir."], "members": [{"member": "Ir (fcc), with 2.9 for each 100 of all its sites", "note": "Spin–orbit coupling, which these values lack, raised the resistivity of a lone defect of their sort by 25% in our other runs.", "r²SCAN": 6.9, "PBEsol": 6.4, "LDA": 6.4}, {"member": "Rh (fcc), with 2.9 for each 100 of all its sites", "r²SCAN": 7.1, "PBEsol": 7.0, "LDA": 6.9}, {"member": "Ru (hcp), with 3.1 for each 100 of all its sites", "r²SCAN": 6.7, "PBEsol": 6.4, "LDA": 6.3}], "agreement": {"margin": 2.0, "all methods": {"on_each_member's_sign": {"agree": 3, "disagree": 0}, "on_each_pair's_order": {"agree": 0, "disagree": 0, "too_close_to_tell": 3}}, "PBEsol against r²SCAN": {"on_each_member's_sign": {"agree": 3, "disagree": 0}, "on_each_pair's_order": {"agree": 0, "disagree": 0, "too_close_to_tell": 3}, "mean_difference": -0.3, "mean_absolute_difference_as_percent_of_the_mean_size": 4.3, "mean_absolute_difference_in_changes_between_members_as_percent_of_their_mean_size": null}, "LDA against r²SCAN": {"on_each_member's_sign": {"agree": 3, "disagree": 0}, "on_each_pair's_order": {"agree": 0, "disagree": 0, "too_close_to_tell": 3}, "mean_difference": -0.367, "mean_absolute_difference_as_percent_of_the_mean_size": 5.3, "mean_absolute_difference_in_changes_between_members_as_percent_of_their_mean_size": null}}}]}